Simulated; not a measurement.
{"property": "adsorption energy", "adsorbate": "NEt3", "adsorbate_name": "triethylamine", "adsorbate_formula": "C6H15N", "surface": "Mo(110), with half a layer of O in threefold hollows (2×1)", "series": ["Adsorption of NEt3 on metals with adsorbed O, changing the metal, with its usual cover of O", "Adsorption of NEt3 on the metals, nitrides and oxides that meet in selective deposition, changing the surface"], "definition": "The energy of the slab with one adsorbate, less those of the relaxed clean slab and the free adsorbate, so that a negative one means binding. It has no zero-point, thermal or spin–orbit term.", "method": "Plane-wave PAW DFT, with a dipole correction and Gaussian smearing of 0.2 eV, extrapolated to none. r²SCAN+rVV10 relaxed the slabs at a cutoff of 570 eV with a Γ-centred 3×3 mesh. rev-vdW-DF2 and vdW-DF2 each relaxed the lowest structure and its references again, with no search of its own (so a looser form may be lower in it) and with the slab scaled to its own lattice, at 510 eV (570 for vdW-DF2). The free adsorbate is in a box, at Γ with 0.01 eV of smearing, relaxed from a conformer that the learned potential OrbMol chose. The DFT code's cutoffs are the middle of a smooth edge, and its single points have its search for lower electronic states. The slab's runs have no spin.", "slab": "The slab was cut from the bulk crystal, with 4 atomic layers. The lowest 2 are held at the bulk's places. Its cell has 64 Mo and 8 O, and one adsorbate on one side, which is 0.89 per nm².", "search": "The learned potential PET-MAD with D3 and another learned potential proposed poses from 240 starts and 48 further moves. DFT took a few steps in 10 trials, and went on to relax 4. The search was for the whole molecule, and didn't look for its reactions, whose products may lie much lower. Starts were put in contact, so a barrier may lie between the gas and a structure here.", "known_errors": "This sort of face wasn't checked against measurements. On others r²SCAN+rVV10 mostly bound small adsorbates too strongly, with mean errors of 23% for atoms, radicals and CO on bare metals, 31% for other molecules there and 41% on bare conducting compounds. Against the RPA on its own structures, on Cu, Ru, Mo and TiN, r²SCAN+rVV10 bound molecules more strongly by 0.42 eV on average (44%, in 38 cases), and atoms and radicals by 0.45 eV (12%, in 17). rev-vdW-DF2 did so by 21% and 13%. In 70 random cases, two searches that were at least as thorough as this one differed by over 0.05 eV in five (by up to 1.2 eV, or about 50%), and in a sixth only one of them found a minimum with the molecule whole. So a lower structure is missed in a few per cent or more. In 25 cases, 1.3 to 2 times the area moved the energy by 0.02 eV on average (1%), and 0.19 at most. On ten metallic faces two more held layers moved CO's and O's energies by 0.06 eV on average (2%), and by 0.13 at most.", "notes": ["The pattern of O is borrowed from W(110)."], "adsorption_energy_eV": {"r²SCAN+rVV10": -0.97, "rev-vdW-DF2": -0.79, "vdW-DF2": -0.69}, "agreement": "The 3 functionals agree on the sign. They span 0.28 eV, or 29% of r²SCAN+rVV10's value.", "log10_of_the_desorption_rate_per_s": {"about": "Only an estimate, which takes the binding energy for the barrier. Its prefactor of 1e16 per second is assumed, and could be off by two or three powers of ten. Each 0.1 eV of error in the energy is about another, and r²SCAN+rVV10 mostly binds too strongly, so the true rate is probably higher, and may lie outside the range. A reaction may come first.", "150 °C": {"r²SCAN+rVV10": 4, "range_over_the_functionals": [4, 8]}, "300 °C": {"r²SCAN+rVV10": 7, "range_over_the_functionals": [7, 10]}}, "in_r²SCAN+rVV10": {"geometry": {"about": "A bond here is a distance within 0.4 Å of the sum of two covalent radii, or 0.3 Å with H, and a partial one within about 0.7 Å.", "binding": "Its H is near enough to the surface's Mo for a long or partial bond.", "bonds_to_the_surface": {"adsorbate H (which had bonds to 1 C) to surface Mo (which had 1 O among its neighbours)": {"ang": [2.52], "bond_index_ICOBI": [0.02]}}, "height_of_its_lowest_N_over_the_outermost_O_ang": 1.96, "its_most_changed_bonds_free_and_adsorbed_ang": {"C–N": [[1.461, 1.484], [1.462, 1.477], [1.461, 1.476]], "C–H": [[1.106, 1.093], [1.091, 1.1], [1.106, 1.101], [1.107, 1.102]]}, "largest_move_in_the_slab_but_for_H_ang": {"Mo": 0.14}, "shortest_distance_to_its_periodic_images_ang": 5.21}, "parts_of_the_energy_eV": {"straining_the_slab": 0.12, "straining_the_adsorbate": 0.17, "between_its_periodic_images_without_the_slab": 0.0, "joining_the_two_in_those_shapes": -1.26}, "rVV10's_term_within_the_whole_eV": -0.64, "bader_charges_e": {"net_on_the_adsorbate's_atoms": 0.09, "at_its_closest_bonds_before_and_after": {"adsorbate H (which had bonds to 1 C)": [-0.01, -0.06], "surface Mo (which had 1 O among its neighbours)": [0.37, 0.37]}}, "dipole_of_the_free_adsorbate_debye": 0.47, "work_function_clean_and_covered_eV": [5.17, 4.22], "d_band_centre_of_the_clean_site_from_the_fermi_level_eV": {"Mo": -0.37}, "other_relaxed_structures": [{"binding": "Its H is near enough to the surface's Mo for a long or partial bond.", "closest_bonds": ["adsorbate H (which had bonds to 1 C) to surface Mo (which had 1 O among its neighbours), 2.32 Å"], "energy_from_the_same_zero_eV": -0.94}], "structure": {"about": "In Å, from the slab's nearest atom, with z along the outward normal.", "cell_ang": [[10.891, 0.0, 0.0], [-3.63, 10.268, 0.0], [0.0, 0.0, 29.0]], "adsorbate": ["C -4.29 3.54 2.19", "C -4.17 2.04 2.35", "N -2.85 1.49 1.97", "C -1.80 2.19 2.74", "C -0.46 1.50 2.85", "C -2.84 0.03 2.19", "C -3.11 -0.47 3.61", "H -3.67 4.10 2.89", "H -5.33 3.84 2.32", "H -3.99 3.85 1.18", "H -4.36 1.81 3.41", "H -4.93 1.53 1.77", "H -2.18 2.38 3.76", "H -1.66 3.17 2.27", "H -0.49 0.61 3.48", "H 0.25 2.19 3.30", "H -0.07 1.21 1.88", "H -1.88 -0.35 1.84", "H -3.61 -0.39 1.53", "H -2.92 -1.54 3.64", "H -4.14 -0.30 3.91", "H -2.45 0.01 4.34"], "nearest_atoms_of_the_slab": ["O 0.00 0.00 0.00", "O -5.47 -0.01 0.01", "O -0.84 2.62 0.02", "O -6.36 2.56 0.00", "Mo -3.23 4.30 -1.18", "Mo -4.03 -0.95 -1.11", "O -1.80 5.14 0.01", "O -4.54 -2.57 0.01", "Mo -4.94 1.62 -1.12", "Mo -5.83 4.19 -1.12", "Mo -2.34 1.71 -1.03", "Mo 0.53 1.63 -1.13", "Mo -1.43 -0.83 -1.19", "O -7.26 5.13 0.01", "Mo -0.37 4.20 -1.12", "Mo -4.14 6.87 -1.17"]}}, "as_the_other_functionals_relaxed_it": {"rev-vdW-DF2": {"lattice_longer_by_percent": 0.1, "binding": "No atom of it is within bonding distance of the surface, and it has no ordinary hydrogen bond.", "distance_from_its_H_to_Mo_ang": 2.56}, "vdW-DF2": {"lattice_longer_by_percent": 2.7, "binding": "No atom of it is within bonding distance of the surface, and it has no ordinary hydrogen bond.", "distance_from_its_H_to_Mo_ang": 2.84}}, "orbital_levels_from_the_vacuum_eV": {"about": "An empty level within 1.2 eV of the vacuum is left out.", "r²SCAN+rVV10": {"free_adsorbate": {"highest_filled": -5.05}}}, "runs_below": "They are those on the slab with its adsorbate, and any that ran out of memory. The references' had like inputs, and are left out with their warnings. The first steps were stopped after six on purpose, which the DFT code can call a failure.", "run_times": ["relaxations with a learned potential, and not DFT (94 atoms): 39 s on one shared H100.", "search for poses with the learned potential PET-MAD-S 1.6.0 and D3 (94 atoms): 1,223 s on 16 vCPUs (AMD EPYC).", "r²SCAN+rVV10 first steps from several poses in the DFT code, 3 runs (94 atoms): 1,219 to 2,842 s each on 8 vCPUs (AMD EPYC).", "r²SCAN+rVV10 relaxation, 4 runs (94 atoms): 1,307 to 2,096 s each on 8 vCPUs (AMD EPYC).", "r²SCAN+rVV10 single point, 3 runs (94 atoms): 251 to 663 s each on 16 vCPUs (AMD EPYC).", "run in the DFT code that needed more memory, 2 runs: 138 to 353 s each on 8 vCPUs (AMD EPYC).", "rev-vdW-DF2 relaxation (94 atoms): 672 s on 8 vCPUs (AMD EPYC).", "rev-vdW-DF2 single point (94 atoms): 78 s on 16 vCPUs (AMD EPYC).", "vdW-DF2 relaxation (94 atoms): 527 s on 16 vCPUs (AMD EPYC).", "vdW-DF2 single point (94 atoms): 99 s on 16 vCPUs (AMD EPYC)."]}